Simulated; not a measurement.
{"formula": "SrFeB", "space_group": "P4/nmm", "property": "orbital make-up of the electronic states", "method": {"name": "r²SCAN+rVV10, with Löwdin's projections of the states", "program": "our DFT code", "known_error": "In our tests on 61 crystals, our DFT code and VASP agreed within 0.05 eV on a centre and 1 point on a share nine times in ten, but another choice of orbitals often changes a share by 10 to 60% of itself, and typically moves a centre by 0.1 eV, or by 0.3 for an early metal's d and 0.7 for a metal's p."}, "notes": ["Our DFT code projects the states on free atoms' orbitals, made orthogonal by Löwdin's method, and our own script averages over energy, so counts and shares are approximate.", "A shell's centre is the mean energy of the middle 80% of its filled states, over all its element's atoms, and its marks are the means around their 10% and 90% points. Its count includes its share of the bonds, so a formally empty shell has one too.", "Energies are from the Fermi level, and states are counted down to −12 eV, or −17 for B 2p. A shell may have gaps between its marks, so its centre is a mean and needn't be a level. Weight in a distant band can pull a mark far out, and the centre too.", "Densities of states are of both spins, and are converged to about 5%, except beside narrow peaks and in dips. Those at the Fermi level are averaged over about 0.1 eV, so beside a steep edge they take in its tail.", "The rest of the states lies in shells that aren't named, such as most elements' outer s, or in no orbital, as between the atoms. Most metals' empty p shells aren't projected on, so their neighbours' counts and shares take in part of that weight.", "The empty d shell of Sr is projected on for the shares, and not for the counts.", "The d shell of Sr is wide enough to take in part of the neighbours' states, so its weight at the Fermi level can be too high.", "The remaining notes are on the crystal's structure and ground state.", "r²SCAN puts the magnetic metals Cr, Fe and Co too low in energy beside many of their compounds, so one that has been made can seem unstable, most of all where that element is among its competing phases.", "r²SCAN+rVV10 can give a metal moments that are too large, or that the real one lacks, and can choose the wrong order."], "structure": {"origin_choice": 2, "cell": {"a": 3.699, "c": 8.757}, "sites": [["Sr", "2c", 0.25, 0.25, 0.2887], ["Fe", "2a", 0.75, 0.25, 0], ["B", "2c", 0.25, 0.25, 0.9173]], "relaxed_in": "r²SCAN+rVV10", "starting_structure": "a calculated one from the Alexandria database"}, "values": {"filled_shells": {"Fe 3d": {"electrons_per_atom": 6.9, "centre_eV": -2.42, "lower_mark_eV": -4.7, "upper_mark_eV": -0.8}, "B 2p": {"electrons_per_atom": 2.8, "centre_eV": -3.19, "lower_mark_eV": -5.1, "upper_mark_eV": -1.5}}, "states_at_the_fermi_level_per_eV_per_atom": 0.49, "mean_states_per_eV_per_atom_in_ranges_from_the_fermi_level": {"−1.5 to 0 eV": 0.65, "−0.3 to 0 eV": 0.47, "0 to 0.3 eV": 0.49, "0 to 1.5 eV": 0.67}, "shares_at_the_fermi_level_percent": {"Fe 3d": 53, "Sr 4d": 33, "B 2p": 6, "the rest": 8}, "states_at_the_fermi_level_per_eV_per_atom_of_its_element": {"Sr 4d": 0.49, "Fe 3d": 0.78, "B 2p": 0.081}}, "ground_state": {"method": "r²SCAN+rVV10", "program": "our DFT code", "energy_above_hull_meV_per_atom": 148, "magnetic_order": "antiferromagnetic"}, "notes_on_the_results": {"notes": ["Within 1.5 eV of the Fermi level the density of states, per eV and atom and averaged over about 0.1 eV, is highest (1.15) at +0.70 eV. It stays above half of that from +0.48 to +1.28 eV. Within 1.5 eV of the Fermi level it is lowest (0.44) at −0.25 eV."]}, "run_times": {"this_property": ["Our DFT code, r²SCAN+rVV10 single point with density of states, 2 runs (12 atoms, 300 k-points, 1,296-point k-mesh for the density of states, spin-polarised): 24 to 70 s each on 16 vCPUs.", "Of these, the runs added for the analysis of the shells (methods run: r²SCAN+rVV10) used 19 vCPU-minutes.", "Of these, the runs added for the analysis of the Fermi level (methods run: r²SCAN+rVV10) used 6.4 vCPU-minutes.", "A calculation may also rest on runs that weren't added for it."]}}